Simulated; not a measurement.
{"formula": "BaAsS2", "space_group": "P2_1/c", "property": "Seebeck coefficient against doping and temperature", "of": {"carriers": "electrons"}, "method": {"name": "Boltzmann equation at a constant relaxation time, on HSE06's bands with spin–orbit coupling, as our own script fitted them to its levels and r²SCAN's", "program": "The DFT code and BoltzTraP2 26.3.1", "known_error": "In our only tests with gaps over 1 eV in r²SCAN, on three oxides and TiCoSb, whose gaps reach 2.2 eV, it fell short of all 14 measured coefficients, typically by a third. Our checks add no k-points between the lines that a note describes, so a value can occasionally be off by several times what they show, above all where many bands cross near an edge, as in a supercell."}, "notes": ["Each mass is that of one parabolic band with as many electrons and the same conductivity or Seebeck coefficient.", "The values without an axis are for grains of all orientations side by side. In so low a symmetry the axes are the conductivity's principal ones, which are found anew at each doping and temperature.", "While one sign of carrier conducts, the coefficient depends on how the relaxation time changes with energy, and not on its length. The second set of values has scattering in proportion to the density of states, which in doped crystals missed measurements by more, nearly always falling short, and sometimes had the wrong sign.", "The highest power factor is sought among the dopings of 10¹⁷ to 10²¹ per cm³ that give the coefficient the carriers' own sign, and leave the Fermi level within 0.5 eV of the gap.", "Doping only moves the Fermi level in the static crystal's bands, which is crude at 10²¹ per cm³. Phonon drag and polarons are left out, and whether the crystal can be so doped or so heated isn't calculated.", "The remaining notes are on the crystal's structure and ground state.", "The gap in r²SCAN+rVV10 is typically 20 to 30% too narrow, by our tests."], "structure": {"cell": {"a": 5.675, "b": 8.088, "c": 9.677, "beta": 95.41}, "sites": [["Ba", "4e", 0.1176, 0.0357, 0.2684], ["As", "4e", 0.4768, 0.1534, 0.9713], ["S", "4e", 0.135, 0.724, 0.5059], ["S", "4e", 0.3893, 0.1255, 0.742]], "relaxed_in": "r²SCAN+rVV10", "starting_structure": "a calculated one from the Alexandria database"}, "values": {"net_doping_per_cm3": [1e+18, 1e+19, 1e+20, 1e+21], "seebeck_coefficient_microvolt_per_K": {"300 K": [-528, -332, -152, -32], "600 K": [-613, -415, -222, -65], "900 K": [-661, -463, -267, -96]}, "seebeck_coefficient_with_scattering_by_density_of_states_microvolt_per_K": {"300 K": [-476, -281, -114, 0], "600 K": [-567, -369, -180, -18], "900 K": [-612, -414, -219, -42]}, "seebeck_coefficient_by_axis_microvolt_per_K": {"best conducting": {"300 K": [-534, -337, -156, -38], "600 K": [-619, -421, -227, -77], "900 K": [-670, -472, -276, -111]}, "second": {"300 K": [-530, -334, -151, -17], "600 K": [-607, -409, -214, -35], "900 K": [-644, -446, -248, -55]}, "third": {"300 K": [-508, -313, -141, -44], "600 K": [-611, -414, -225, -85], "900 K": [-672, -474, -281, -118]}}, "conductivity_over_relaxation_time_1e18_per_ohm_m_s": {"300 K": [0.037, 0.37, 3.6, 28], "600 K": [0.034, 0.34, 3.4, 26], "900 K": [0.031, 0.31, 3.0, 24]}, "conductivity_over_relaxation_time_by_axis_1e18_per_ohm_m_s": {"best conducting": {"300 K": [0.051, 0.51, 5.2, 42], "600 K": [0.05, 0.49, 4.9, 41], "900 K": [0.046, 0.46, 4.5, 38]}, "second": {"300 K": [0.043, 0.42, 4.2, 28], "600 K": [0.039, 0.39, 3.8, 24], "900 K": [0.033, 0.33, 3.2, 21]}, "third": {"300 K": [0.018, 0.17, 1.5, 13], "600 K": [0.015, 0.15, 1.4, 12], "900 K": [0.014, 0.14, 1.3, 12]}}, "undoped_seebeck_coefficient_microvolt_per_K": {"900 K": -336}, "undoped_seebeck_coefficient_with_scattering_by_density_of_states_microvolt_per_K": {"900 K": -790}, "undoped_seebeck_coefficient_by_axis_microvolt_per_K": {"best conducting": {"900 K": -23}, "second": {"900 K": -810}, "third": {"900 K": -809}}, "undoped_conductivity_over_relaxation_time_1e18_per_ohm_m_s": {"900 K": 5.7e-05}, "undoped_conductivity_over_relaxation_time_by_axis_1e18_per_ohm_m_s": {"best conducting": {"900 K": 0.0001}, "second": {"900 K": 4.8e-05}, "third": {"900 K": 2e-05}}, "undoped_carriers_of_each_sign_per_cm3": {"900 K": 1200000000000000.0}, "fermi_level_above_the_conduction_band_bottom_eV": {"300 K": [-0.09, -0.03, 0.05, 0.26], "600 K": [-0.24, -0.12, 0.01, 0.24], "900 K": [-0.42, -0.24, -0.05, 0.22]}, "conductivity_mass_in_electron_masses": {"300 K": [0.76, 0.76, 0.78, 1.0], "600 K": [0.82, 0.82, 0.84, 1.1], "900 K": [0.91, 0.92, 0.94, 1.2]}, "seebeck_mass_in_electron_masses": {"300 K": [1.3, 1.3, 1.3, 1.1], "600 K": [1.3, 1.3, 1.2, 1.1], "900 K": [1.2, 1.2, 1.2, 1.1]}, "highest_power_factor_over_relaxation_time_1e10_W_per_m_K2_s": {"300 K": 8.3, "600 K": 18, "900 K": 27}, "doping_at_that_power_factor_per_cm3": {"300 K": 1e+20, "600 K": 2e+20, "900 K": 4e+20}, "seebeck_coefficient_at_that_power_factor_microvolt_per_K": {"300 K": -141, "600 K": -162, "900 K": -166}, "gap_of_these_bands_eV": 1.98}, "ground_state": {"method": "r²SCAN+rVV10", "program": "dft", "energy_above_hull_meV_per_atom": 27, "magnetic_order": "none"}, "notes_on_the_results": {"notes": ["The bands are r²SCAN's, corrected by a fit to HSE06's own levels at 36 k-points. Near the edges the fit misses a point that is left out of it by about 3 meV, on average.", "The bands have a gap of 1.98 eV, against a gap of 1.54 eV in r²SCAN with spin–orbit coupling.", "Within 0.3 eV of their bottom, the conduction bands have minima at a point near k = (0.5, 0.4, 0) (2 valleys). Here k is in the reciprocal axes of the conventional cell. Valleys with a barrier of under 15 meV between them count as one. Where two bands cross, the interpolation can make the crossing look like a valley.", "The sums count the calculated bands' states within 1.2 eV of the band edges, with BoltzTraP2's limit on the Fermi function's argument (fd._FD_XMAX) set to 60. For the second set, our script finds the mean squared velocity at each energy in bins of 0.005 meV, on up to eight randomly shifted k-meshes.", "BoltzTraP2 interpolated the bands from 555 k-points that symmetry leaves distinct, and misses further points near the edges by about 1 meV. The crystal's lattice planes lie up to 9.6 Å apart, so each k-point near a band edge was put on a line of 12 across the zone, at right angles to those planes. As a check, the sums were repeated with lines of half as many, and with a Fourier series that is smoother from one line to the next, each time with other random shifts. That changes the given tables of Seebeck coefficients and conductivities by 2% or less, with a coefficient's size taken as at least 86 μV/K and at most 500.", "The undoped values hang on the gap, and the coefficient above all on the assumption that electrons and holes have the same relaxation time. At 900 K they hold only for a perfect crystal, since a real one's defects can outnumber so few carriers. At 300 and 600 K so few carriers cross the gap that they aren't given."]}, "run_times": {"this_property": ["r²SCAN single point (16 atoms, 24 k-points): 11 s on 4 vCPUs (AMD EPYC).", "r²SCAN single point (16 atoms, 90 k-points): 11 s on 16 vCPUs (AMD EPYC).", "r²SCAN single point with band energies, 2 runs (16 atoms, 24 k-points): 10 s (bands at 34 k-points) and 14 s (bands at 71 k-points) on 16 vCPUs (AMD EPYC).", "r²SCAN single point with band energies (16 atoms, 24 k-points, bands at 9 k-points): 16 s on 4 vCPUs (AMD EPYC).", "r²SCAN+SOC single point with band energies, 8 runs (16 atoms, 24 k-points): from 19 s (bands at 28 k-points) to 1.9 min (bands at 71 k-points) on 16 vCPUs, summing to 8.6 min.", "Gaussian-process model of a hybrid's correction to the bands, 3 runs: 2 to 3 s each on 4 vCPUs (Intel Xeon), summing to 7 s.", "HSE06+SOC single point with band energies, 3 runs (16 atoms, 12 k-points, light settings): from 78 s (bands at 9 k-points) to 3.2 min (bands at 12 k-points) on 32 vCPUs (Intel Xeon), summing to 6.3 min.", "r²SCAN+SOC single point with band energies, 3 runs (16 atoms, 24 k-points): from 1.7 min (bands at 67 k-points) to 3.1 min (bands at 68 k-points) on 16 vCPUs (Intel Xeon), summing to 7.2 min.", "BoltzTraP2, band interpolation and Boltzmann transport, 3 runs (16 atoms, 9 bands): from 6 s (555 irreducible k-points) to 8 s (435 irreducible k-points) on 4 vCPUs (AMD EPYC), summing to 20 s.", "BoltzTraP2, band interpolation and search for valleys (16 atoms, 9 bands, 359 irreducible k-points): 2 s on 4 vCPUs (AMD EPYC).", "Together these used 7.8 vCPU-hours."]}}